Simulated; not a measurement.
{"formula": "Ca13Ir2", "space_group": "P-1", "property": "electric field gradients and quadrupole couplings", "method": {"name": "r²SCAN", "program": "dft", "known_error": "These runs use's own PAW data, which differ from the ground state's."}, "notes": ["The gradients are for atoms at rest. Vzz is the tensor's principal value of largest size. A coupling is the size of eQVzz/h, for the isotope's tabulated quadrupole moment Q (Stone, IAEA, INDC(NDS)-0833, 2021). A site's number counts its element's sites in the structure's order.", "Spin–orbit coupling is left out, which can move the gradients at and beside Ir. In our tests it moved some heavy elements' by next to nothing, and Bi's in Bi₂Se₃ by over half."], "caution": "Some of these results are doubtful; see the notes after them.", "structure": {"cell": {"a": 6.871, "b": 8.871, "c": 10.504, "alpha": 65.16, "beta": 83.82, "gamma": 82.57}, "sites": [["Ca", "1a", 0, 0, 0], ["Ca", "2i", 0.0824, 0.8507, 0.694], ["Ca", "2i", 0.1453, 0.697, 0.3824], ["Ca", "2i", 0.2309, 0.538, 0.0773], ["Ca", "2i", 0.305, 0.3803, 0.7688], ["Ca", "2i", 0.3782, 0.2287, 0.4678], ["Ca", "2i", 0.467, 0.0728, 0.1562], ["Ir", "2i", 0.1932, 0.115, 0.7319]], "relaxed_in": "r²SCAN", "starting_structure": "a calculated one from the Alexandria database"}, "values": {"sites": {"Ca1": {"Vzz_1e21_V_per_m2": -4.52, "asymmetry": 0.03, "isotope": "43Ca", "quadrupole_coupling_size_MHz": 4.46, "highest_NQR_line_MHz": 0.956}, "Ca2": {"Vzz_1e21_V_per_m2": -2.32, "asymmetry": 0.04, "isotope": "43Ca", "quadrupole_coupling_size_MHz": 2.29, "highest_NQR_line_MHz": 0.491}, "Ca3": {"Vzz_1e21_V_per_m2": -2.27, "asymmetry": 0.13, "isotope": "43Ca", "quadrupole_coupling_size_MHz": 2.24, "highest_NQR_line_MHz": 0.478}, "Ca4": {"Vzz_1e21_V_per_m2": 0.22, "asymmetry": 0.95, "isotope": "43Ca", "quadrupole_coupling_size_MHz": 0.216, "highest_NQR_line_MHz": 0.042}, "Ca5": {"Vzz_1e21_V_per_m2": -2.41, "asymmetry": 0.04, "isotope": "43Ca", "quadrupole_coupling_size_MHz": 2.38, "highest_NQR_line_MHz": 0.51}, "Ca6": {"Vzz_1e21_V_per_m2": -2.52, "asymmetry": 0.1, "isotope": "43Ca", "quadrupole_coupling_size_MHz": 2.49, "highest_NQR_line_MHz": 0.533}, "Ca7": {"Vzz_1e21_V_per_m2": -2.3, "asymmetry": 0.03, "isotope": "43Ca", "quadrupole_coupling_size_MHz": 2.27, "highest_NQR_line_MHz": 0.487}, "Ir": {"Vzz_1e21_V_per_m2": 1.68, "asymmetry": 0.8, "Vzz_axis": "at 19° to its shortest bond (to Ca)", "isotope": "191Ir", "quadrupole_coupling_size_MHz": 33.2, "highest_NQR_line_MHz": 18.3}}}, "ground_state": {"method": "r²SCAN", "program": "dft", "energy_above_hull_meV_per_atom": 17, "magnetic_order": null}, "notes_on_the_results": {"notes": ["At Ir, a coarser mesh of k-points changes the gradient by 7%.", "By Löwdin's projections in the DFT code, Ir's d orbitals hold 8.41 electrons, and dxy + dx²−y² − (dxz + dyz)/2 − dz² is 0.00, with z along the axis of Vzz. These counts move charge from anions to cations, so they compare only between sites with like neighbours, and to about 0.03 electron. A positive imbalance makes Vzz more positive, but uneven p orbitals, which aren't counted, often outweigh it.", "The gradient at Ir is less sure than the known error says.", "At Ca1, Ca2, Ca3, Ca4, Ca5, Ca6 and Ca7, a coarser mesh of k-points may change the gradient by up to a quarter, or by 0.04 × 10²¹ V/m² where it is small.", "Where the asymmetry is near 1, Vzz's sign and axis say little."]}, "run_times": {"this_property": ["r²SCAN single point with electric field gradients (15 atoms, 336 k-points): 2.0 min on 16 vCPUs (Intel Xeon).", "r²SCAN single point with electric field gradients on a coarser k-mesh as a check (15 atoms, 175 k-points): 74 s on 4 vCPUs (Intel Xeon).", "r²SCAN single point (15 atoms, 175 k-points): 33 s on 16 vCPUs (AMD EPYC).", "Together these used 46 vCPU-minutes."]}}